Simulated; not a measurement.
{"formula": "Mg3HfZr2N6", "space_group": "C2/m", "property": "refractive index and optical absorption", "method": {"name": "r²SCAN by independent particles, moved to HSE06's gap, without excitons, local fields, phonons or spin–orbit coupling", "program": "dft", "known_error": "In our tests on 54 crystals with direct gaps over 1.2 eV, it missed the refractive index measured below the gap by 3% on average, while Abbe numbers were about a quarter too high, and absorption near the edge was often only half the measured."}, "notes": ["The onsets share the error of HSE06's gap. In our tests on 150 semiconductors to which it gave 1 to 4 eV, HSE06 missed the measured gap by 0.3 eV on average, and was up to about 1 eV too narrow in ionic ones.", "Coordinates of k are in the reciprocal axes of the conventional cell.", "The remaining notes are on the crystal's structure and ground state.", "The gap in r²SCAN is typically 20 to 30% too narrow, by our tests."], "structure": {"cell": {"a": 13.804, "b": 3.203, "c": 6.319, "beta": 102.13}, "sites": [["Mg", "2a", 0, 0, 0], ["Mg", "4i", 0.3338, 0, 0.6666], ["Hf", "2c", 0, 0, 0.5], ["Zr", "4i", 0.3335, 0, 0.1674], ["N", "4i", 0.1631, 0, 0.5884], ["N", "4i", 0.1691, 0, 0.0769], ["N", "4i", 0.4979, 0, 0.2587]], "relaxed_in": "r²SCAN", "starting_structure": "a calculated one from the Alexandria database"}, "values": {"refractive_index_at_long_wavelengths": 2.66, "electronic_permittivity": 7.06, "refractive_index_at_589_nm": 2.85, "refractive_index_at_589_nm_by_polarisation": {"at 36° from c": 2.68, "along b": 2.92, "at 48° from a": 2.93}, "birefringence_at_long_wavelengths": 0.211, "birefringence_at_589_nm": 0.248, "abbe_number": null, "onset_of_direct_absorption_at_1_per_μm_eV": 3.16, "onset_above_band_gap_eV": 1.09, "onset_of_direct_absorption_at_10_per_μm_eV": 3.23, "direct_absorption_at_589_nm_per_μm": 0, "efficiency_of_an_ideal_solar_cell_0.5_μm_thick_by_direct_absorption_percent": 2.2}, "ground_state": {"method": "r²SCAN", "program": "dft", "energy_above_hull_meV_per_atom": 13, "magnetic_order": "none"}, "notes_on_the_results": {"notes": ["Every transition is moved up by 0.61 eV, which makes the least direct gap 2.41 eV, as in HSE06. The band gap in HSE06 is 2.07 eV, and without phonons nothing is absorbed between the two.", "The transition across r²SCAN's least direct gap, at a point near k = (0.56, 0, 0.07), is forbidden or nearly so: its Kane energy 2|p|²/m is under 0.01 eV. The first transition at that point whose mean Kane energy is 1 eV or more lies 0.87 eV higher.", "Direct absorption that is under 1 per μm, but can still matter in a thick piece, begins at the least direct gap of 2.41 eV.", "The polarisations' onsets lie close together: their spread, from where one reaches 1 per μm to where all do, is 0.01 eV.", "Up to 9 eV, the mean ε₂, smoothed, has peaks of 12 at 4.5 eV and 8.0 at 7.7 eV.", "The mean index rises by 0.1815 from 656 to 486 nm, for an Abbe number of 10.2, which doesn't count, since the crystal absorbs at or near those wavelengths.", "Sunlight (AM1.5G) offers 13.1 mA/cm² above the band gap of 2.07 eV, of which a film 500 nm thick on a mirror, with no reflection at its front, absorbs 1.4 by direct transitions. With only the radiative loss of a perfect absorber with that gap, a film's efficiency would be 2.2%. With so indirect a gap a real film also absorbs with a phonon's help, as silicon does, and could be far more efficient."]}, "run_times": {"this_property": ["HSE06 single point with band energies (12 atoms, 120 k-points, bands at 6 k-points): 30 s on 16 vCPUs (AMD EPYC).", "r²SCAN single point with independent-particle optics, 2 runs (12 atoms, 135 k-points): 17 s (1 k-point for the optics, 32 empty bands) and 6.3 min (48 empty bands) on 4 vCPUs (AMD EPYC).", "Together these used 34 vCPU-minutes."]}}